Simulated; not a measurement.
{"series": "Exchange of Cl in MoCl4Z2 (Z neutral) with SiH4, giving the hydride and SiH3–Cl, in the gas", "what_changes": "the ligand Z, which stays", "about": "These values are gathered from the members' own records, and the series may have further members that aren't given here. A pair of members is compared in the methods that have both. The methods disagree on it if two put it in opposite orders, each by more than any stated margin, and it's otherwise too close to tell if one is within that margin. Signs are counted likewise. A percentage is null where the mean size is within the margin. Agreement between methods doesn't show that they're right.", "quantities": [{"quantity": "the reaction's enthalpy at 298 K, in kJ/mol", "methods_and_checks": ["Single points, in Gaussian bases, on PBE0-D3(BJ) structures, with shared vibrational and spin–orbit terms. CCSD(T) is in a triple-zeta basis, with MP2's correction to quadruple zeta. A member may never have been made. The check that follows covers only the members that are marked as within it. On 30 measured exchange enthalpies (nearly all the mean, per ligand, of replacing all of a centre's halides, methyls or hydrides with HF or water), ωB97M-V is off by a mean of 5 kJ/mol (11%), and passes the marks that were set beforehand."], "members": [{"member": "MoCl4(PMe3)2 (Z = PMe3, trimethylphosphine)", "ωB97M-V": 9.0, "PBE0-D3(BJ)": 9.0, "r²SCAN-D4": 16.3, "ωB97M(2)": 15.2}, {"member": "MoCl4(NCMe)2 (Z = NCMe, acetonitrile)", "ωB97M-V": 18.4, "PBE0-D3(BJ)": 26.5, "r²SCAN-D4": 35.3, "ωB97M(2)": 28.5, "CCSD(T)": 19.6}, {"member": "MoCl4(thf)2 (Z = thf, tetrahydrofuran)", "ωB97M-V": 33.5, "PBE0-D3(BJ)": 41.2, "r²SCAN-D4": 45.2, "ωB97M(2)": 45.3}], "agreement": {"margin": 4.0, "all methods": {"on_each_member's_sign": {"agree": 3, "disagree": 0}, "on_each_pair's_order": {"agree": 3, "disagree": 0}}, "PBE0-D3(BJ) against ωB97M-V": {"on_each_member's_sign": {"agree": 3, "disagree": 0}, "on_each_pair's_order": {"agree": 3, "disagree": 0}, "mean_difference": 5.27, "mean_absolute_difference_as_percent_of_the_mean_size": 25.9, "mean_absolute_difference_in_changes_between_members_as_percent_of_their_mean_size": 33.1}, "r²SCAN-D4 against ωB97M-V": {"on_each_member's_sign": {"agree": 3, "disagree": 0}, "on_each_pair's_order": {"agree": 3, "disagree": 0}, "mean_difference": 12.0, "mean_absolute_difference_as_percent_of_the_mean_size": 58.9, "mean_absolute_difference_in_changes_between_members_as_percent_of_their_mean_size": 39.2}, "ωB97M(2) against ωB97M-V": {"on_each_member's_sign": {"agree": 3, "disagree": 0}, "on_each_pair's_order": {"agree": 3, "disagree": 0}, "mean_difference": 9.37, "mean_absolute_difference_as_percent_of_the_mean_size": 46.1, "mean_absolute_difference_in_changes_between_members_as_percent_of_their_mean_size": 22.9}}}, {"quantity": "the saddle point's enthalpy over the separate reactants at 298 K, in kJ/mol", "methods_and_checks": ["Single points, in Gaussian bases, on PBE0-D3(BJ) structures, with shared vibrational and spin–orbit terms. CCSD(T) is in a triple-zeta basis, with MP2's correction to quadruple zeta. A member may never have been made. The check that follows covers only the members that are marked as within it. A check on 9 measured activation energies (of β-hydride elimination from alkyls of B, Al and Ga, and of the decay of SiH4, Si2H6 and GeH4) missed its marks, as only 5 gave a saddle in PBE0. With ωB97M-V added for such saddles, 9 of the same cases give one, and ωB97M-V is off by a mean of 10 kJ/mol (6.3%), and most on Si2H6, whose saddle lies under its products. Its changes between like molecules are 83% off, and too few are clear for a verdict. Any complex of the two reactants isn't calculated here. Where a Lewis acid meets a base such as NH3 or H2O, the barrier from their complex can be higher by 100 kJ/mol or more."], "members": [{"member": "MoCl4(PMe3)2 (Z = PMe3, trimethylphosphine)", "note": "Oxidative addition followed by reductive elimination, a common path on a centre with d electrons to spare, wasn't searched. ", "ωB97M-V": 137.6, "PBE0-D3(BJ)": 129.0, "r²SCAN-D4": 139.3, "ωB97M(2)": 145.2}, {"member": "MoCl4(thf)2 (Z = thf, tetrahydrofuran)", "note": "Oxidative addition followed by reductive elimination, a common path on a centre with d electrons to spare, wasn't searched.", "ωB97M-V": 73.2, "PBE0-D3(BJ)": 77.5, "r²SCAN-D4": 80.1, "ωB97M(2)": 82.8}], "agreement": {"margin": 4.0, "all methods": {"on_each_member's_sign": {"agree": 2, "disagree": 0}, "on_each_pair's_order": {"agree": 1, "disagree": 0}}, "PBE0-D3(BJ) against ωB97M-V": {"on_each_member's_sign": {"agree": 2, "disagree": 0}, "on_each_pair's_order": {"agree": 1, "disagree": 0}, "mean_difference": -2.15, "mean_absolute_difference_as_percent_of_the_mean_size": 6.1, "mean_absolute_difference_in_changes_between_members_as_percent_of_their_mean_size": 20.0}, "r²SCAN-D4 against ωB97M-V": {"on_each_member's_sign": {"agree": 2, "disagree": 0}, "on_each_pair's_order": {"agree": 1, "disagree": 0}, "mean_difference": 4.3, "mean_absolute_difference_as_percent_of_the_mean_size": 4.1, "mean_absolute_difference_in_changes_between_members_as_percent_of_their_mean_size": 8.1}, "ωB97M(2) against ωB97M-V": {"on_each_member's_sign": {"agree": 2, "disagree": 0}, "on_each_pair's_order": {"agree": 1, "disagree": 0}, "mean_difference": 8.6, "mean_absolute_difference_as_percent_of_the_mean_size": 8.2, "mean_absolute_difference_in_changes_between_members_as_percent_of_their_mean_size": 3.1}}}]}